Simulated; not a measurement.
{"formula": "V5Ru3", "space_group": "Cmmm", "property": "magnetic ground state among collinear orders", "method": {"name": "r²SCAN", "program": "dft", "known_error": "On metals of V to Ni other than oxides and halides in our tests, it told rightly whether a magnet has a net moment or is an antiferromagnet in 82 of 96, made strong magnets' net moments 14% too large on average, and gave moments to 13 of 22 that have no magnetic order. Its competing phases and elements may have used one too. Put on one zero, their energies agreed within 0.13 meV per atom in nine of ten, but about one magnetic run in fifty ended in another state."}, "notes": ["The moments are spins alone, and a site's is that within a sphere whose radius is about 0.4 of its atom's shortest bond.", "A label such as V1 counts that element's sites, in the structure's order.", "The polarisation is averaged over about 0.1 eV.", "Moments that are too large can reverse the polarisation's sign, as they do in iron.", "In our tests r²SCAN made most magnetic metals' net moments too large, a few by over half. A weak moment can be several times too large, and even a large one may not be real."], "caution": "Some of these results are doubtful; see the notes after them.", "values": {"magnetic_order": "ferrimagnetic", "kind_of_order_is_decided_in_this_method": false, "net_moment_μB_per_formula_unit": 0.41, "magnetisation_T": 0.045, "site_moments_μB": {"V1": -0.46, "V2": 0.31, "V3": 0.26, "Ru1": -0.12, "Ru2": -0.1}, "spin_polarisation_at_fermi_level_percent": 42, "list_of_orders": [{"order": "the ground state's order (spins opposed in all of the V1–V3 pairs at 2.56 Å)", "energy_meV_per_magnetic_atom": 0}, {"order": "no moments", "energy_meV_per_magnetic_atom": 0.3}]}, "structure": {"cell": {"a": 5.956, "b": 8.433, "c": 4.216}, "sites": [["V", "2a", 0, 0, 0], ["V", "4e", 0.25, 0.25, 0], ["V", "4h", 0.2441, 0, 0.5], ["Ru", "2b", 0.5, 0, 0], ["Ru", "4j", 0, 0.2518, 0.5]], "relaxed_in": "r²SCAN", "starting_structure": "a calculated one from the Alexandria database"}, "ground_state": {"method": "r²SCAN", "program": "dft", "energy_above_hull_meV_per_atom": 0}, "notes_on_the_results": {"notes": ["By their coarse meshes of k-points, the list's energies can be several meV off.", "The magnetic order is undecided, since the lowest states are too close to rank with confidence. One of them has no moments, and the values are for another. Spins are opposed in all of the V1–V3 pairs at 2.56 Å and in all of the V1–V2 pairs at 2.58 Å. DFT often gives a metal weak moments that the real one lacks, so this one's may not be real.", "This is the lowest state found from 22 collinear starts. The list's distances and energies, per V, are from rougher runs with fewer k-points, on the structure relaxed from parallel spins. Some spins of a parallel start turned over by themselves, so there is no relaxed parallel state to compare with."]}}